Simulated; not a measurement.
{"material": "amorphous SiO₂/largely crystalline HfO₂ with an oxide layer of Mo, at 10.9×10¹⁴ cations/cm²", "family": "thinner and thicker dipole layers between amorphous silica and largely crystalline hafnia", "design": {"dopant": "Mo", "codopant": null, "share": 50, "cations": 12}, "added_cations_1e14_per_cm2": {"Mo": 10.88}, "method": "Learned potentials made this structure. NEP89 quenched the two films, and PET-MAD relaxed them, and then, with every mass set to 25 u, melted the middle of the stack at 5000 K, held it at 3200 K for 4.5 ps, cooled it to 1400 K in 9 ps and then to 100 K, and relaxed it. r²SCAN at 500 eV (PAW, Γ point, dipole correction) then relaxed it for up to 12 steps, towards 0.12 eV/Å. Atoms tagged 0 stayed where the potentials put them, and those tagged 2 moved as one body. The undoped stacks' and crystalline oxides' values were calculated beforehand in the DFT code, with the same PAW files. A threshold shift is the vacuum step of a blank, which is the same stack with a layer of HfO₂, less this stack's. The blank's layer has as many cations as this one. What HSE06 adds to the blank is taken from a blank with eight. No cell was tested for whether bonds still join the silica to the hafnia.", "check_against_measurements": "At this dose the method failed its check. With La, Al and Y, mean shifts from the blank were 0.37 V off, where predicting no shift gives 0.29, though the three came out in the measured order. From the stack with no layer, which wasn't the check's zero, they were 0.20 V off. The measured values were interpolated or scaled from other doses, and the other elements and quantities are unchecked at this one. No measured shift was compared for Mo.", "limits": "There is no silicon channel, gate metal or fixed charge, and the layer was put at the interface by hand. The potentials have no explicit long-range electrostatics. PET-MAD's energies favour large dipoles more than r²SCAN's do, so it probably exaggerates differences between layers. The slab's free faces can set its gap. The melt's height is fixed by an assumed volume for each oxide, which the added thickness mostly repeats.", "note": "This is one small glass. Its step scatters from glass to glass by 0.6 to 1.2 V, depending on the layer, so only the mean of many is a prediction. A state's shares are as the DFT code divides it among the atoms, and another division would give other shares.", "zero_of_the_shifts": "The blank only adds HfO₂ to HfO₂, which should shift nothing, yet its vacuum step lies 0.41 ± 0.05 V from that of the stack with no layer, for an unknown cause. So the zero of these shifts is unsure by about that much, and those from the blank were mostly more negative than the measured ones.", "threshold_shift_of_all_cells_V": {"mean": -0.455, "standard_error": 0.092, "cells": 126, "mean_from_the_stack_with_no_layer": -0.041}, "r2SCAN": {"vacuum_step_hafnia_less_silica_eV": 0.261, "slab_gap_eV": 0.874, "highest_filled_state_shares": {"O": 0.95, "Si": 0.0, "Hf": 0.05, "Mo": 0.0}, "lowest_empty_state_shares": {"O": 0.37, "Si": 0.02, "Hf": 0.0, "Mo": 0.62}, "threshold_shift_V": -2.089, "largest_force_left_eV_per_angstrom": 0.083, "dopants": {"Mo": {"effective_coordination_number": 4.07, "oxygen_bond_angstrom": 1.793, "share_of_its_oxygens_on_Si": 0.19, "share_of_its_oxygens_on_Hf": 0.44}}, "Si_O_Si_bridges": 43, "oxygens_on_one_Si": 10, "O_O_bonds": 0}, "structure_from_the_learned_potentials": {"cell_angstrom": [10.5, 10.5, 33.0], "elements": "O Si O O O O Si O O O Si O O O Si O O Si O Si O Si O O O Si O Si Si O Si Si O O O O Si O O O O O Si O O O O O Si Si Si Si O O O O O O O O Si O O Si Si Si O O Si O Si O O Hf O Hf Hf Hf Hf O Hf O Hf Hf O O Hf O Hf O Hf O Hf O O Hf O O O Hf O Hf O O O O O O O O O O Hf O O O O O O O O O O O Hf Hf Hf O Hf O O Hf O O O O Hf O Hf O Hf O O O Mo O Mo O O Mo O O O O O O O O O Mo Mo O O O O O O Mo O O O O O Mo O Mo O Mo O O O O Mo Mo O O O O Mo O O O", "tags": "010100001001101001000101011101000010001111011110110101011011111010010011112211221221121212112222111112212221122121222111122212211112121112222121111111111111111111111111111111111111111111111111", "positions_angstrom": [[2.121, 7.28, 5.248], [6.532, 8.289, 9.941], [10.264, 1.556, 7.983], [8.834, 0.981, 17.411], [2.691, 8.242, 7.738], [8.355, 8.876, 6.803], [4.831, 10.38, 6.132], [0.05, 10.174, 6.023], [0.347, 9.709, 17.054], [6.27, 8.581, 8.371], [0.687, 0.964, 6.76], [2.28, 9.405, 11.851], [1.584, 2.4, 9.751], [10.127, 7.461, 5.62], [1.214, 8.264, 11.415], [0.096, 8.623, 8.035], [5.405, 4.219, 6.398], [5.151, 5.742, 10.201], [1.073, 3.748, 7.588], [0.381, 2.865, 8.743], [3.674, 9.359, 5.554], [9.505, 3.564, 11.259], [3.021, 3.514, 5.725], [2.118, 4.317, 17.804], [0.8, 4.905, 5.264], [9.548, 10.135, 17.974], [3.462, 5.122, 12.864], [1.952, 9.907, 17.479], [0.868, 6.426, 5.832], [5.24, 4.367, 11.098], [1.425, 3.586, 6.013], [3.498, 0.993, 8.355], [4.831, 1.484, 5.658], [4.603, 10.494, 7.724], [8.898, 0.528, 10.262], [6.742, 6.724, 6.641], [9.913, 8.779, 6.573], [4.023, 2.496, 7.957], [3.703, 0.698, 9.933], [1.822, 4.767, 10.842], [10.253, 8.907, 11.656], [9.196, 5.096, 11.689], [6.857, 8.356, 6.885], [3.756, 6.468, 10.632], [1.649, 6.976, 12.312], [9.746, 3.583, 9.644], [7.503, 7.124, 13.016], [1.055, 6.288, 7.451], [2.648, 5.886, 11.671], [4.324, 3.828, 12.346], [1.317, 7.613, 8.341], [8.894, 9.631, 11.166], [0.813, 2.128, 5.61], [8.075, 8.549, 10.319], [2.126, 0.716, 7.502], [6.212, 1.254, 10.813], [3.167, 2.767, 11.86], [6.137, 9.443, 5.889], [8.227, 2.67, 11.694], [1.371, 7.624, 9.94], [4.929, 0.241, 10.892], [0.363, 2.972, 11.972], [2.298, 0.861, 16.776], [5.452, 5.758, 7.012], [7.765, 1.184, 11.294], [3.242, 7.932, 6.22], [4.287, 6.706, 6.405], [5.461, 9.244, 10.676], [4.372, 2.923, 6.414], [5.309, 5.519, 8.618], [1.767, 3.17, 11.161], [6.334, 6.784, 10.485], [3.907, 0.061, 24.078], [9.193, 5.581, 20.525], [2.542, 3.423, 25.73], [4.292, 4.837, 26.216], [1.93, 6.539, 17.786], [9.525, 0.502, 23.541], [4.292, 10.084, 26.23], [6.046, 5.949, 25.936], [3.766, 2.554, 21.239], [9.541, 3.419, 25.734], [0.792, 4.835, 26.216], [2.26, 1.491, 23.995], [10.427, 0.796, 21.66], [2.542, 0.697, 25.934], [9.653, 3.806, 23.371], [4.291, 8.71, 27.702], [1.103, 3.953, 19.745], [7.788, 3.462, 27.689], [6.257, 5.022, 23.064], [0.765, 5.9, 19.357], [9.543, 2.168, 27.318], [2.541, 8.671, 25.746], [4.288, 3.465, 27.687], [0.793, 10.083, 26.23], [0.317, 2.164, 23.845], [4.369, 5.157, 23.95], [2.638, 0.78, 22.008], [7.101, 2.365, 21.19], [3.226, 6.155, 16.211], [7.794, 4.835, 26.22], [0.792, 6.269, 27.747], [7.75, 10.112, 24.119], [4.293, 1.026, 27.747], [6.039, 3.425, 25.732], [6.04, 8.672, 25.747], [1.004, 10.289, 24.081], [5.352, 5.904, 21.252], [0.793, 1.025, 27.748], [0.795, 3.464, 27.687], [4.539, 3.706, 19.533], [2.542, 7.416, 27.326], [4.28, 9.412, 21.176], [7.798, 6.269, 27.75], [9.542, 0.692, 25.939], [6.044, 0.697, 25.936], [5.556, 3.226, 22.173], [10.19, 10.495, 19.408], [9.734, 6.176, 22.553], [10.498, 4.062, 21.442], [9.543, 5.947, 25.932], [9.54, 8.668, 25.745], [4.292, 6.27, 27.746], [6.454, 8.47, 23.665], [7.791, 10.082, 26.232], [6.042, 2.173, 27.317], [0.892, 4.771, 24.054], [2.583, 5.138, 23.059], [7.87, 4.439, 24.108], [8.459, 2.119, 22.737], [2.543, 2.174, 27.316], [1.465, 9.194, 21.395], [2.541, 5.949, 25.931], [9.658, 8.976, 22.872], [5.612, 7.951, 16.767], [3.134, 9.172, 22.847], [7.792, 1.024, 27.752], [9.544, 7.415, 27.326], [0.792, 8.71, 27.702], [6.044, 7.418, 27.327], [2.978, 3.084, 23.033], [7.788, 8.709, 27.703], [2.616, 8.488, 17.158], [1.828, 2.719, 16.809], [2.167, 10.185, 19.052], [5.942, 9.888, 20.54], [5.847, 5.947, 18.418], [7.993, 10.403, 12.337], [7.246, 7.506, 17.913], [7.961, 6.701, 19.344], [6.375, 2.061, 15.983], [1.851, 7.183, 22.763], [7.403, 2.702, 19.133], [8.364, 3.677, 16.678], [2.001, 2.098, 20.094], [0.299, 7.065, 16.71], [4.352, 0.271, 12.416], [6.731, 8.778, 21.684], [4.703, 5.48, 19.674], [0.1, 7.709, 22.162], [7.498, 0.439, 20.686], [1.368, 8.924, 14.416], [7.767, 4.461, 21.41], [2.722, 4.584, 21.059], [3.381, 6.602, 19.232], [7.887, 4.676, 14.205], [8.613, 5.885, 13.292], [1.039, 3.121, 15.402], [3.722, 2.954, 16.179], [3.886, 8.519, 14.323], [5.234, 1.26, 20.646], [9.107, 8.988, 15.15], [0.023, 8.083, 15.215], [7.903, 6.672, 16.623], [4.939, 2.134, 15.131], [10.124, 6.644, 14.116], [4.481, 7.263, 15.55], [7.157, 6.758, 23.374], [2.072, 0.845, 13.896], [9.539, 4.11, 19.123], [8.446, 8.953, 17.934], [8.781, 2.77, 18.005], [3.019, 10.033, 13.471], [5.429, 6.205, 14.673], [4.432, 0.476, 14.927], [10.005, 7.656, 20.528], [6.043, 9.048, 19.006], [1.217, 0.327, 20.574], [0.401, 2.47, 17.992], [4.566, 8.009, 23.411], [5.164, 3.095, 13.515]]}, "structure_after_r2SCAN": {"cell_angstrom": [10.5, 10.5, 33.0], "elements": "O Si O O O O Si O O O Si O O O Si O O Si O Si O Si O O O Si O Si Si O Si Si O O O O Si O O O O O Si O O O O O Si Si Si Si O O O O O O O O Si O O Si Si Si O O Si O Si O O Hf O Hf Hf Hf Hf O Hf O Hf Hf O O Hf O Hf O Hf O Hf O O Hf O O O Hf O Hf O O O O O O O O O O Hf O O O O O O O O O O O Hf Hf Hf O Hf O O Hf O O O O Hf O Hf O Hf O O O Mo O Mo O O Mo O O O O O O O O O Mo Mo O O O O O O Mo O O O O O Mo O Mo O Mo O O O O Mo Mo O O O O Mo O O O", "tags": "010100001001101001000101011101000010001111011110110101011011111010010011112211221221121212112222111112212221122121222111122212211112121112222121111111111111111111111111111111111111111111111111", "positions_angstrom": [[2.121, 7.28, 5.248], [6.525, 8.341, 9.95], [10.264, 1.556, 7.983], [9.098, 1.602, 17.816], [2.691, 8.242, 7.738], [8.355, 8.876, 6.803], [4.831, 10.38, 6.132], [0.05, 10.174, 6.023], [0.627, 10.348, 17.452], [6.27, 8.581, 8.371], [0.687, 0.964, 6.76], [2.292, 9.49, 11.91], [1.597, 2.436, 9.755], [10.127, 7.461, 5.62], [1.234, 8.358, 11.423], [0.096, 8.623, 8.035], [5.405, 4.219, 6.398], [5.126, 5.796, 10.19], [1.073, 3.748, 7.588], [0.381, 2.865, 8.743], [3.674, 9.359, 5.554], [9.534, 3.587, 11.29], [3.021, 3.514, 5.725], [2.607, 4.844, 18.184], [0.8, 4.905, 5.264], [9.878, 10.785, 18.388], [3.466, 5.238, 12.853], [2.222, 10.511, 17.814], [0.868, 6.426, 5.832], [5.225, 4.437, 11.087], [1.425, 3.586, 6.013], [3.498, 0.993, 8.355], [4.831, 1.484, 5.658], [4.603, 10.494, 7.724], [8.886, 0.589, 10.261], [6.742, 6.724, 6.641], [9.913, 8.779, 6.573], [4.023, 2.496, 7.957], [3.709, 0.729, 9.938], [1.797, 4.815, 10.856], [10.261, 8.989, 11.634], [9.264, 5.109, 11.783], [6.857, 8.356, 6.885], [3.718, 6.518, 10.584], [1.618, 7.042, 12.299], [9.756, 3.59, 9.665], [7.614, 7.286, 12.861], [1.055, 6.288, 7.451], [2.626, 5.956, 11.657], [4.329, 3.936, 12.366], [1.317, 7.613, 8.341], [8.887, 9.685, 11.153], [0.813, 2.128, 5.61], [8.074, 8.606, 10.297], [2.126, 0.716, 7.502], [6.214, 1.324, 10.828], [3.184, 2.852, 11.885], [6.137, 9.443, 5.889], [8.246, 2.711, 11.728], [1.391, 7.716, 9.941], [4.936, 0.31, 10.914], [0.389, 2.976, 11.98], [2.643, 1.428, 17.094], [5.452, 5.758, 7.012], [7.766, 1.236, 11.311], [3.242, 7.932, 6.22], [4.287, 6.706, 6.405], [5.471, 9.315, 10.684], [4.372, 2.923, 6.414], [5.309, 5.519, 8.618], [1.785, 3.216, 11.167], [6.3, 6.843, 10.491], [4.287, 0.818, 24.462], [9.602, 6.19, 20.932], [2.922, 4.168, 26.121], [4.673, 5.582, 26.607], [2.288, 7.122, 18.068], [9.907, 1.195, 23.888], [4.672, 10.83, 26.62], [6.427, 6.694, 26.327], [4.157, 3.228, 21.635], [9.921, 4.165, 26.125], [1.172, 5.58, 26.607], [2.633, 2.237, 24.395], [10.835, 1.569, 22.005], [2.922, 1.442, 26.324], [10.04, 4.503, 23.813], [4.671, 9.456, 28.092], [1.541, 4.607, 20.147], [8.168, 4.207, 28.08], [6.615, 5.693, 23.504], [0.998, 6.415, 19.468], [9.923, 2.914, 27.709], [2.922, 9.416, 26.137], [4.669, 4.21, 28.078], [1.173, 10.828, 26.62], [0.69, 2.868, 24.245], [4.719, 5.873, 24.354], [3.008, 1.521, 22.399], [7.468, 3.059, 21.561], [3.683, 6.689, 16.605], [8.174, 5.58, 26.61], [1.172, 7.014, 28.138], [8.144, 10.831, 24.494], [4.673, 1.771, 28.137], [6.419, 4.17, 26.123], [6.42, 9.418, 26.137], [1.411, 10.992, 24.442], [5.608, 6.607, 21.71], [1.173, 1.77, 28.139], [1.175, 4.209, 28.078], [4.951, 4.421, 19.948], [2.923, 8.161, 27.716], [4.646, 10.129, 21.582], [8.178, 7.014, 28.141], [9.922, 1.437, 26.329], [6.424, 1.443, 26.327], [5.926, 3.912, 22.572], [10.514, 11.174, 19.819], [9.985, 6.912, 22.952], [11.006, 4.881, 21.892], [9.924, 6.692, 26.323], [9.92, 9.414, 26.136], [4.672, 7.016, 28.136], [6.804, 9.189, 24.073], [8.171, 10.828, 26.622], [6.423, 2.918, 27.708], [1.258, 5.508, 24.458], [2.942, 5.844, 23.464], [8.257, 5.158, 24.499], [8.85, 2.835, 23.097], [2.923, 2.919, 27.706], [1.842, 9.921, 21.799], [2.921, 6.695, 26.322], [10.0, 9.733, 23.103], [5.861, 8.677, 17.112], [3.473, 9.925, 23.286], [8.173, 1.769, 28.142], [9.924, 8.161, 27.716], [1.173, 9.456, 28.092], [6.424, 8.163, 27.718], [3.332, 3.821, 23.396], [8.168, 9.454, 28.094], [2.866, 9.072, 17.455], [2.232, 3.308, 17.137], [2.474, 10.787, 19.392], [6.292, 10.566, 20.919], [6.136, 6.769, 18.928], [7.988, 10.442, 12.331], [7.562, 8.174, 18.391], [8.4, 7.316, 19.707], [6.741, 2.312, 15.87], [2.174, 7.885, 23.176], [7.69, 3.391, 19.484], [8.743, 4.344, 17.105], [2.411, 2.756, 20.395], [0.666, 7.503, 16.823], [4.358, 0.372, 12.439], [7.08, 9.499, 22.086], [4.968, 6.188, 20.135], [0.453, 8.38, 22.557], [7.847, 1.131, 21.034], [1.457, 8.957, 14.362], [8.122, 5.151, 21.782], [3.123, 5.309, 21.405], [3.6, 7.249, 19.6], [7.698, 4.92, 14.218], [8.603, 6.0, 13.309], [1.59, 3.799, 15.676], [4.178, 3.386, 16.445], [3.98, 8.968, 14.586], [5.6, 1.945, 21.042], [9.376, 9.289, 15.407], [0.136, 8.192, 15.26], [8.1, 7.365, 17.024], [5.192, 2.5, 15.251], [10.029, 6.721, 14.3], [4.814, 7.906, 15.924], [7.447, 7.462, 23.759], [2.097, 0.946, 14.04], [9.954, 4.464, 19.725], [8.78, 9.593, 18.35], [9.112, 3.375, 18.411], [3.04, 10.167, 13.528], [5.848, 6.965, 15.008], [4.534, 0.923, 14.984], [10.577, 8.196, 20.871], [6.39, 9.662, 19.396], [1.598, 1.001, 20.932], [0.717, 3.071, 18.138], [4.908, 8.758, 23.81], [5.225, 3.325, 13.538]]}, "run_times": ["melt and quench of 2 cells with the learned potential PET-MAD, 64 runs (192 atoms): 2,609 to 7,186 s each on 4 vCPUs (AMD EPYC, Intel Xeon).", "r²SCAN relaxation, 127 runs (192 atoms): 134 to 1,825 s each on 16 vCPUs (AMD EPYC, Intel Xeon).", "HSE06 single point, 4 runs (192 atoms): 673 to 874 s each on 16 vCPUs (AMD EPYC)."]}